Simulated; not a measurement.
{"formula": "La2Co3CuGe4", "space_group": "P-4m2", "property": "electric field gradients and quadrupole couplings", "method": {"name": "r²SCAN", "program": "dft", "known_error": "In our tests on 74 crystals, none a known magnet or with a U, 83 quadrupole couplings lay typically 10% from the measured ones, but small ones can be far off, and in four salts with nearly degenerate d orbitals Fe's Mössbauer splittings were mostly 1.6 to 3 times too large."}, "notes": ["The gradients are for atoms at rest. Vzz is the tensor's principal value of largest size. A coupling is the size of eQVzz/h, for the isotope's tabulated quadrupole moment Q (Stone, IAEA, INDC(NDS)-0833, 2021). A site's number counts its element's sites in the structure's order.", "The gradients are those of the magnetic state, whose order, uneven filling of the orbitals or slight distortion can give a site a gradient or an asymmetry that the structure's symmetry forbids. Where it makes a site's atoms differ, the largest is given. An NQR line leaves out the hyperfine field of that order, which would split it.", "The remaining notes are on the crystal's structure and ground state.", "r²SCAN puts the magnetic metals Cr, Fe and Co too low in energy beside many of their compounds, so one that has been made can seem unstable, most of all where that element is among its competing phases.", "r²SCAN can give a metal moments that are too large, or that the real one lacks, and can choose the wrong order."], "structure": {"cell": {"a": 4.206, "c": 9.787}, "sites": [["La", "2g", 0, 0.5, 0.2532], ["Co", "1a", 0, 0, 0], ["Co", "2g", 0, 0.5, 0.619], ["Cu", "1b", 0.5, 0.5, 0], ["Ge", "1c", 0.5, 0.5, 0.5], ["Ge", "1d", 0, 0, 0.5], ["Ge", "2g", 0, 0.5, 0.8627]], "relaxed_in": "r²SCAN", "starting_structure": "a calculated one from the Alexandria database"}, "values": {"sites": {"La": {"Vzz_1e21_V_per_m2": 5.77, "asymmetry": 0.43, "isotope": "139La", "quadrupole_coupling_size_MHz": 28.7, "highest_NQR_line_MHz": 6.03}, "Co1": {"Vzz_1e21_V_per_m2": -2.13, "asymmetry": 0.0, "isotope": "59Co", "quadrupole_coupling_size_MHz": 21.6, "highest_NQR_line_MHz": 4.63}, "Co2": {"Vzz_1e21_V_per_m2": -1.57, "asymmetry": 0.14, "isotope": "59Co", "quadrupole_coupling_size_MHz": 15.9, "highest_NQR_line_MHz": 3.4}, "Cu": {"Vzz_1e21_V_per_m2": 0.59, "asymmetry": 0.0, "Vzz_axis": "along c", "isotope": "63Cu", "quadrupole_coupling_size_MHz": 3.14, "highest_NQR_line_MHz": 1.57}, "Ge1": {"Vzz_1e21_V_per_m2": -7.85, "asymmetry": 0.0, "isotope": "73Ge", "quadrupole_coupling_size_MHz": 37.2, "highest_NQR_line_MHz": 6.2}, "Ge2": {"Vzz_1e21_V_per_m2": -7.84, "asymmetry": 0.0, "isotope": "73Ge", "quadrupole_coupling_size_MHz": 37.1, "highest_NQR_line_MHz": 6.19}, "Ge3": {"Vzz_1e21_V_per_m2": 1.16, "asymmetry": 0.24, "isotope": "73Ge", "quadrupole_coupling_size_MHz": 5.5, "highest_NQR_line_MHz": 0.912}}}, "ground_state": {"method": "r²SCAN", "program": "dft", "energy_above_hull_meV_per_atom": 70, "magnetic_order": "antiferromagnetic"}, "notes_on_the_results": {"notes": ["By Löwdin's projections, Cu's d orbitals hold 9.69 electrons, and dxy + dx²−y² − (dxz + dyz)/2 − dz² is 0.00, with z along the axis of Vzz. These counts move charge from anions to cations, so they compare only between sites with like neighbours, and to about 0.03 electron. A positive imbalance makes Vzz more positive, but uneven p orbitals, which aren't counted, often outweigh it.", "At La, Co1, Co2, Ge1, Ge2 and Ge3, a coarser mesh of k-points may change the gradient by up to a quarter, or by 0.04 × 10²¹ V/m² where it is small."]}, "run_times": {"this_property": ["r²SCAN single point with electric field gradients, 2 runs (20 atoms, spin-polarised): 3.6 min (294 k-points) and 8.3 min (576 k-points) on 16 vCPUs (Intel Xeon).", "r²SCAN single point (20 atoms, 294 k-points, spin-polarised): 5.3 min on 16 vCPUs (Intel Xeon).", "Together these used 4.6 vCPU-hours."]}}